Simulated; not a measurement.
{"material": "amorphous SiO₂/largely crystalline HfO₂ with an oxide layer of 75% Gd and 25% Zr", "family": "dipole layers between amorphous silica and largely crystalline hafnia", "design": {"dopant": "Zr", "codopant": "Gd", "share": 75}, "added_cations_1e14_per_cm2": {"Gd": 5.44, "Zr": 1.81}, "method": "Learned potentials made this structure. NEP89 quenched the two films, and PET-MAD relaxed them, and then, with every mass set to 25 u, melted the middle of the stack at 5000 K, held it at 3200 K for 4.5 ps, cooled it to 1400 K in 9 ps and then to 100 K, and relaxed it. r²SCAN in VASP at 420 eV (PAW, Γ point, dipole correction) then relaxed it for up to 12 steps, towards 0.12 eV/Å. Atoms tagged 0 stayed where the potentials put them, and those tagged 2 moved as one body. A threshold shift is the vacuum step of a blank, which is the same stack with a layer of HfO₂, less this stack's. The learned potential is poor for open 4f shells, so it melted Y in place of Gd, and only the DFT relaxation tells the two apart. There Gd is trivalent, with its 4f electrons held in the core, so their levels are left out of the gap. Our DFT code has no PAW file of Eu, Gd or Yb with 4f in the core, so VASP calculated these cells. The undoped ones are our DFT code's.", "check_against_measurements": "This method missed its check: for six elements, differences between mean shifts were 0.32 V off, where 0.25 was allowed and predicting no change gives 0.44. That supports a large change's direction, and not its size. The other quantities are unchecked. Measured with Gd alone, in other stacks: about −0.35 V from a cap of unknown dose, though +0.11 V without the gate's silicon overlayer (Caraveo-Frescas et al., Applied Physics Letters, 2012). No measured shift was compared for Zr.", "limits": "There is no silicon channel, gate metal or fixed charge, and the layer was put at the interface by hand. The potentials have no explicit long-range electrostatics. PET-MAD's energies favour large dipoles more than r²SCAN's do, so it probably exaggerates differences between layers. The slab's free faces can set its gap. The melt's height is fixed by an assumed volume for each oxide, which the added thickness mostly repeats.", "note": "This is one small glass. Its step scatters from glass to glass by 0.6 to 1.2 V, depending on the layer, so only the mean of many is a prediction. A state's shares are of its weight inside VASP's PAW spheres, and another division would give other shares.", "zero_of_the_shifts": "The blank only adds HfO₂ to HfO₂, which should shift nothing, yet its vacuum step lies 0.26 ± 0.05 V from that of the stack with no layer, for an unknown cause. So the zero of these shifts is unsure by about that much, and those from the blank were mostly more negative than the measured ones. This layer's mean shift is negative from the blank and positive from the stack with no layer, so the calculation doesn't show which way it moves a threshold.", "threshold_shift_of_all_cells_V": {"mean": -0.244, "standard_error": 0.07, "cells": 128, "mean_from_the_stack_with_no_layer": 0.021}, "r2SCAN": {"vacuum_step_hafnia_less_silica_eV": -1.787, "slab_gap_eV": 3.636, "highest_filled_state_shares": {"Si": 0.0, "O": 0.87, "Hf": 0.01, "Gd": 0.09, "Zr": 0.03}, "lowest_empty_state_shares": {"Si": 0.0, "O": 0.13, "Hf": 0.87, "Gd": 0.0, "Zr": 0.0}, "threshold_shift_V": -0.046, "largest_force_left_eV_per_angstrom": 0.553, "dopants": {"Gd": {"effective_coordination_number": 5.87, "oxygen_bond_angstrom": 2.327, "share_of_its_oxygens_on_Si": 0.29, "share_of_its_oxygens_on_Hf": 0.64}, "Zr": {"effective_coordination_number": 4.87, "oxygen_bond_angstrom": 2.077, "share_of_its_oxygens_on_Si": 0.4, "share_of_its_oxygens_on_Hf": 0.3}}, "Si_O_Si_bridges": 44, "oxygens_on_one_Si": 8, "O_O_bonds": 0}, "structure_from_the_learned_potentials": {"cell_angstrom": [10.5, 10.5, 29.0], "elements": "Si O O O O Si O Si O O O O O O O O Si O O O O Si Si O Si Si Si Si O O O O O O O O O Si O O O Si Si O O O Si O Si Si Si Si O O Si O O O O O O O Si Si O O Si Si O Si O O Hf O O O Hf O O Hf O Hf Hf Hf O O O Hf Hf Hf O O O O O O O O O O O Hf O Hf Hf O O O Hf Hf O Hf O Hf O O O O O Hf Hf O O O O O Hf O O O O Hf Hf O Hf O O O O O O O Hf Hf Gd O O O O O Gd O O O Gd Zr O Zr Gd O O O Gd Gd O", "tags": "111110011001101000000000011101110111111111001001100110110110101100000001212111111121211212121212122122221121111111212222212221112212211122221222111111111111111111111", "positions_angstrom": [[1.561, 9.56, 11.266], [4.19, 4.349, 13.595], [8.035, 9.966, 12.831], [1.919, 7.923, 11.167], [4.053, 10.393, 10.26], [8.188, 0.898, 6.673], [1.486, 5.811, 5.025], [3.23, 2.943, 13.457], [1.097, 5.424, 12.088], [5.612, 6.841, 7.021], [10.018, 4.666, 8.284], [8.131, 3.389, 9.825], [9.152, 7.705, 12.644], [2.063, 1.444, 7.644], [8.71, 9.11, 10.316], [3.98, 1.221, 5.696], [5.26, 0.381, 6.267], [0.76, 6.857, 7.34], [5.217, 0.581, 7.867], [10.128, 4.132, 5.777], [8.543, 2.496, 7.0], [6.962, 6.324, 7.82], [1.515, 7.2, 5.934], [6.756, 0.891, 5.861], [4.861, 9.972, 8.975], [2.046, 6.283, 11.059], [9.248, 2.356, 10.457], [7.157, 0.851, 12.564], [9.312, 0.175, 5.699], [5.853, 4.232, 11.254], [8.21, 5.425, 11.444], [3.57, 5.702, 11.331], [3.102, 7.544, 6.147], [0.107, 9.765, 11.949], [3.588, 2.948, 11.832], [2.63, 10.421, 12.209], [6.268, 9.424, 9.582], [0.492, 3.977, 12.575], [1.532, 10.265, 9.8], [10.191, 1.55, 9.311], [6.636, 5.521, 9.193], [3.931, 8.432, 14.136], [1.259, 4.335, 5.738], [4.125, 8.691, 8.282], [1.604, 5.805, 9.58], [7.865, 5.227, 6.954], [2.407, 1.551, 6.014], [3.623, 1.869, 14.572], [4.259, 10.282, 11.858], [0.943, 5.465, 8.161], [9.067, 4.085, 7.033], [7.752, 9.155, 9.007], [4.833, 7.202, 14.658], [0.387, 9.993, 7.564], [9.117, 9.093, 11.899], [5.609, 0.694, 12.059], [1.448, 0.438, 5.318], [8.208, 1.551, 11.497], [2.344, 8.073, 14.131], [7.754, 7.709, 8.252], [10.402, 3.084, 11.368], [8.077, 10.421, 8.019], [7.247, 4.66, 10.445], [4.396, 4.406, 11.884], [0.643, 8.482, 5.381], [5.111, 9.277, 5.942], [0.287, 9.986, 5.94], [4.492, 8.036, 6.825], [2.027, 2.975, 5.28], [0.948, 0.635, 8.565], [1.867, 4.512, 7.241], [1.615, 3.195, 13.507], [8.456, 9.763, 22.437], [0.662, 2.629, 20.01], [4.575, 9.756, 23.923], [10.323, 9.634, 14.995], [9.982, 0.996, 19.732], [8.993, 8.345, 18.195], [8.55, 1.037, 18.241], [5.325, 8.01, 16.558], [9.121, 6.243, 20.132], [4.799, 8.207, 19.858], [0.622, 1.002, 23.534], [2.14, 9.73, 18.561], [7.341, 1.014, 22.154], [1.158, 4.772, 18.865], [3.928, 8.666, 18.11], [5.873, 1.009, 23.548], [2.529, 6.127, 18.06], [3.213, 6.247, 22.443], [3.435, 9.761, 20.335], [1.766, 9.749, 23.961], [3.873, 6.3, 20.111], [4.576, 6.251, 23.925], [6.511, 4.818, 18.859], [1.768, 6.246, 23.962], [6.025, 0.966, 18.114], [7.021, 6.263, 23.975], [1.771, 2.748, 23.961], [9.014, 4.222, 17.912], [4.626, 4.507, 21.96], [0.624, 8.0, 23.538], [4.622, 1.004, 21.962], [0.623, 4.499, 23.537], [2.105, 2.757, 18.548], [9.834, 1.901, 15.572], [4.579, 2.759, 23.916], [9.707, 6.464, 15.186], [7.231, 2.814, 18.337], [10.115, 8.138, 19.833], [3.362, 1.029, 18.247], [4.751, 1.014, 19.782], [6.876, 9.703, 16.483], [9.958, 4.325, 19.807], [9.868, 1.014, 21.95], [3.441, 2.713, 20.328], [9.873, 8.008, 21.954], [4.626, 7.999, 21.965], [9.826, 9.763, 23.908], [5.872, 4.509, 23.55], [8.459, 6.263, 22.443], [1.418, 7.645, 19.015], [7.344, 8.011, 22.157], [7.022, 2.76, 23.97], [7.018, 9.76, 23.967], [8.681, 9.779, 20.298], [4.803, 4.385, 19.821], [5.948, 2.657, 19.94], [2.095, 0.999, 22.146], [9.827, 6.257, 23.916], [0.865, 0.922, 18.101], [8.457, 2.764, 22.439], [3.212, 9.75, 22.444], [0.699, 9.858, 20.043], [7.385, 9.816, 18.561], [1.621, 3.02, 16.62], [9.87, 4.511, 21.954], [2.099, 7.998, 22.153], [7.343, 4.516, 22.159], [2.095, 4.499, 22.148], [8.635, 2.775, 20.234], [9.829, 2.759, 23.91], [5.874, 8.007, 23.552], [3.211, 2.751, 22.439], [10.424, 4.212, 15.956], [6.359, 7.883, 18.591], [1.626, 9.206, 16.719], [6.984, 5.164, 14.029], [4.346, 9.546, 15.318], [3.579, 4.22, 18.268], [1.185, 0.913, 15.825], [6.272, 3.08, 16.566], [1.418, 6.129, 16.445], [6.778, 6.643, 16.288], [7.916, 6.337, 17.991], [0.766, 7.864, 15.372], [5.997, 9.878, 20.098], [8.594, 5.913, 13.412], [5.356, 1.081, 15.876], [9.87, 4.275, 13.69], [4.551, 8.922, 12.693], [4.235, 6.358, 17.02], [8.547, 0.197, 15.24], [5.482, 5.048, 15.475], [6.959, 1.335, 14.115]]}, "structure_after_r2SCAN": {"cell_angstrom": [10.5, 10.5, 29.0], "elements": "Si O O O O Si O Si O O O O O O O O Si O O O O Si Si O Si Si Si Si O O O O O O O O O Si O O O Si Si O O O Si O Si Si Si Si O O Si O O O O O O O Si Si O O Si Si O Si O O Hf O O O Hf O O Hf O Hf Hf Hf O O O Hf Hf Hf O O O O O O O O O O O Hf O Hf Hf O O O Hf Hf O Hf O Hf O O O O O Hf Hf O O O O O Hf O O O O Hf Hf O Hf O O O O O O O Hf Hf Gd O O O O O Gd O O O Gd Zr O Zr Gd O O O Gd Gd O", "tags": "111110011001101000000000011101110111111111001001100110110110101100000001212111111121211212121212122122221121111111212222212221112212211122221222111111111111111111111", "positions_angstrom": [[1.632, 9.566, 11.217], [4.245, 4.322, 13.427], [8.109, 9.968, 12.71], [2.015, 7.968, 11.016], [4.073, 10.578, 10.189], [8.188, 0.898, 6.673], [1.486, 5.811, 5.025], [3.285, 2.956, 13.198], [1.239, 5.51, 11.996], [5.612, 6.841, 7.021], [10.018, 4.666, 8.284], [8.202, 3.505, 9.82], [9.243, 7.701, 12.728], [2.063, 1.444, 7.644], [8.747, 9.032, 10.288], [3.98, 1.221, 5.696], [5.26, 0.381, 6.267], [0.76, 6.857, 7.34], [5.217, 0.581, 7.867], [10.128, 4.132, 5.777], [8.543, 2.496, 7.0], [6.962, 6.324, 7.82], [1.515, 7.2, 5.934], [6.756, 0.891, 5.861], [4.861, 9.972, 8.975], [2.173, 6.348, 10.955], [9.3, 2.417, 10.368], [7.261, 0.861, 12.43], [9.312, 0.175, 5.699], [5.924, 4.208, 11.189], [8.175, 5.586, 11.497], [3.706, 5.804, 11.21], [3.102, 7.544, 6.147], [0.171, 9.722, 11.874], [3.569, 3.051, 11.569], [2.71, 10.416, 12.188], [6.269, 9.424, 9.593], [0.552, 4.098, 12.411], [1.583, 10.309, 9.784], [10.213, 1.576, 9.252], [6.655, 5.563, 9.207], [4.089, 8.303, 13.715], [1.259, 4.335, 5.738], [4.125, 8.691, 8.282], [1.68, 5.802, 9.527], [7.865, 5.227, 6.954], [2.407, 1.551, 6.014], [3.724, 1.721, 14.122], [4.335, 10.307, 11.749], [0.943, 5.465, 8.161], [9.067, 4.085, 7.033], [7.756, 9.147, 9.007], [4.965, 7.06, 14.25], [0.387, 9.993, 7.564], [9.188, 9.033, 11.861], [5.676, 0.689, 12.049], [1.448, 0.438, 5.318], [8.284, 1.543, 11.341], [2.496, 8.012, 13.722], [7.754, 7.709, 8.252], [10.462, 3.165, 11.25], [8.077, 10.421, 8.019], [7.305, 4.746, 10.463], [4.454, 4.453, 11.724], [0.643, 8.482, 5.381], [5.111, 9.277, 5.942], [0.287, 9.986, 5.94], [4.492, 8.036, 6.825], [2.027, 2.975, 5.28], [0.948, 0.635, 8.565], [1.867, 4.512, 7.241], [1.677, 3.276, 13.337], [8.946, 9.756, 21.796], [1.128, 2.626, 19.402], [5.066, 9.749, 23.282], [10.609, 9.678, 14.679], [10.476, 0.974, 19.096], [9.52, 8.364, 17.581], [9.068, 0.944, 17.569], [5.761, 8.056, 15.938], [9.668, 6.236, 19.464], [5.281, 8.163, 19.195], [1.112, 0.994, 22.893], [2.652, 9.763, 17.974], [7.831, 1.007, 21.513], [1.556, 4.728, 18.158], [4.534, 8.913, 17.505], [6.363, 1.002, 22.907], [2.954, 6.108, 17.504], [3.704, 6.24, 21.802], [3.916, 9.758, 19.722], [2.257, 9.742, 23.32], [4.306, 6.281, 19.553], [5.066, 6.244, 23.284], [6.961, 4.826, 18.21], [2.258, 6.239, 23.321], [6.596, 0.923, 17.694], [7.511, 6.256, 23.334], [2.261, 2.741, 23.32], [9.428, 4.13, 17.39], [5.116, 4.5, 21.319], [1.114, 7.993, 22.898], [5.112, 0.997, 21.321], [1.113, 4.492, 22.896], [2.609, 2.731, 17.976], [10.358, 2.024, 15.122], [5.069, 2.752, 23.276], [9.869, 6.419, 15.331], [7.676, 2.808, 17.834], [10.615, 8.133, 19.224], [3.925, 1.064, 17.601], [5.259, 0.984, 19.219], [7.167, 9.659, 16.016], [10.417, 4.291, 19.206], [10.359, 1.006, 21.309], [3.925, 2.712, 19.696], [10.363, 8.001, 21.314], [5.116, 7.992, 21.324], [10.316, 9.756, 23.267], [6.363, 4.502, 22.909], [8.949, 6.256, 21.802], [1.932, 7.635, 18.442], [7.834, 8.004, 21.516], [7.512, 2.753, 23.329], [7.509, 9.753, 23.326], [9.18, 9.767, 19.685], [5.286, 4.403, 19.196], [6.398, 2.685, 19.403], [2.585, 0.992, 21.505], [10.317, 6.25, 23.275], [1.418, 0.933, 17.547], [8.947, 2.756, 21.798], [3.702, 9.743, 21.803], [1.186, 9.848, 19.426], [7.833, 9.745, 18.049], [2.219, 2.981, 16.073], [10.361, 4.504, 21.313], [2.59, 7.991, 21.512], [7.834, 4.509, 21.518], [2.586, 4.492, 21.507], [9.111, 2.727, 19.63], [10.319, 2.752, 23.269], [6.365, 7.999, 22.911], [3.702, 2.744, 21.798], [10.947, 4.182, 15.58], [6.889, 7.828, 18.008], [2.038, 9.144, 16.22], [7.074, 4.646, 13.811], [4.622, 9.458, 14.801], [4.055, 4.232, 17.635], [1.679, 0.876, 15.202], [6.565, 2.982, 16.221], [2.037, 6.132, 15.799], [7.22, 6.708, 15.446], [8.482, 6.343, 17.188], [0.958, 7.872, 15.02], [6.465, 9.794, 19.57], [8.473, 5.939, 13.549], [5.573, 1.012, 15.556], [9.964, 4.475, 13.528], [4.642, 8.809, 12.259], [4.807, 6.495, 16.824], [8.92, 0.434, 15.037], [5.614, 4.9, 15.287], [7.201, 1.443, 13.941]]}, "run_times": ["melt and quench of 2 cells with the learned potential PET-MAD, 64 runs (165 atoms): 2,067 to 12,737 s each on 4 vCPUs (AMD EPYC, Intel Xeon).", "r²SCAN relaxation in VASP, 128 runs (165 atoms): 1,001 to 4,158 s each on 16 vCPUs (AMD EPYC, Intel Xeon).", "HSE06 single point in VASP, 4 runs (165 atoms): 1,374 to 1,859 s each on 16 vCPUs (AMD EPYC, Intel Xeon)."]}